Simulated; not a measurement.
{"formula": "La4O3N2", "space_group": "C2/m", "property": "band gap", "method": {"name": "HSE06, without phonons or spin–orbit coupling, but for the values that name the coupling", "program": "dft", "known_error": "In our tests on 150 semiconductors to which it gave 1 to 4 eV, HSE06 missed the measured gap by 0.3 eV on average, and was up to about 1 eV too narrow in ionic ones."}, "notes": ["HSE06's band edges were sought on its k-mesh, at points where the ground state's bands lie at or near their edges, and where its own levels pointed to a narrower gap. So a place that symmetry doesn't fix is usually taken from those bands, and is only rough.", "Coordinates of k are in the reciprocal axes of the conventional cell."], "values": {"band_gap_eV": 2.6, "gap_type": "indirect", "valence_top_at": "zone-boundary point k = (1, 0, −0.5)", "conduction_bottom_at": "zone-boundary point k = (1, 0, 0)", "least_direct_gap_eV": 2.73, "least_direct_gap_at": "near k = (0.88, 0, −0.36)", "band_gap_with_spin_orbit_eV": 2.6}, "structure": {"cell": {"a": 12.205, "b": 3.696, "c": 9.392, "beta": 124.7}, "sites": [["La", "4i", 0.2506, 0, 0.336], ["La", "4i", 0.4189, 0, 0.1158], ["O", "2a", 0, 0, 0], ["O", "4i", 0.1888, 0, 0.83], ["N", "4i", 0.3603, 0, 0.6423]], "relaxed_in": "r²SCAN", "starting_structure": "a calculated one from the Alexandria database"}, "ground_state": {"method": "r²SCAN", "program": "dft", "energy_above_hull_meV_per_atom": 97, "band_gap_eV": 1.93, "magnetic_order": "none"}, "notes_on_the_results": {"notes": ["Spin–orbit coupling doesn't change the gap in r²SCAN on this structure, and so is taken not to change HSE06's."]}, "run_times": {"this_property": ["HSE06 single point with band energies (9 atoms, 60 k-points, bands at 5 k-points): 18 s on 16 vCPUs (AMD EPYC).", "r²SCAN+SOC single point with band energies (9 atoms, 60 k-points, with a search for the band edges over many further k-points): 13 s on 16 vCPUs (AMD EPYC).", "Together these used 8.3 vCPU-minutes.", "Of these, the runs added for a study of the band edges with spin–orbit coupling (methods run: r²SCAN+SOC) used 3.5 vCPU-minutes.", "A calculation may also rest on runs that weren't added for it."]}}